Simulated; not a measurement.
{"formula": "Ca2SnMoO6", "space_group": "P2_1/c", "property": "phonon spectrum", "method": {"name": "harmonic phonons by finite displacements in r²SCAN", "program": "The DFT code for the forces and phonopy 4.13 for the interpolation, with our own scripts for the force constants and sums", "known_error": "In our tests of r²SCAN on magnetic insulators, mostly with a U, the highest optical frequency at Γ, without any longitudinal shift, was typically 1% from the measured one and at worst 35% (17 crystals), and the entropy, which lacks the spins' part, up to 22% too low (4)."}, "notes": ["The force constants are from frozen waves at 8 distinct wavevectors, on a superlattice that is at least 10 Å across.", "The LO–TO splitting is from Born charges and ε∞ found by perturbation theory with PBEsol+U, on the crystal as relaxed in PBEsol+U, with a U of 4.38 eV on Mo, so the longitudinal modes and the highest frequency are less sure than the rest.", "The sums over the modes are given whether or not the crystal survives to each temperature, and leave out anharmonicity, thermal expansion and the spins' part.", "An instability between the calculated wavevectors could be missed, as could a weak one to a uniform strain.", "The Debye temperature is that of a Debye spectrum with the same mean frequency, and can lie far from the usual one, which rests on the sound waves.", "The dispersion's lines are in the reciprocal axes of the conventional cell, and run from Γ up to the wave that doubles the primitive cell. A point with * is interpolated, which is least sure for the lowest branches, and can make a real mode imaginary. At ζ = 0 the longitudinal modes have their shift for that direction.", "Wavevectors q are in the reciprocal axes of the conventional cell.", "The values leave out spin–orbit coupling.", "The remaining notes are on the crystal's structure and ground state.", "r²SCAN can choose the wrong magnetic order, or give one to a crystal that really has none."], "caution": "The crystal's structure or ground state is in some doubt; see the notes after the results.", "structure": {"cell": {"a": 5.463, "b": 5.714, "c": 9.493, "beta": 124.65}, "sites": [["Ca", "4e", 0.2653, 0.0546, 0.7497], ["Sn", "2a", 0, 0, 0], ["Mo", "2d", 0.5, 0, 0.5], ["O", "4e", 0.1536, 0.0389, 0.2548], ["O", "4e", 0.2519, 0.6975, 0.05], ["O", "4e", 0.3552, 0.1972, 0.0544]], "relaxed_in": "r²SCAN", "starting_structure": "a calculated one from the Alexandria database"}, "values": {"has_imaginary_modes": false, "highest_frequency_cm-1": 729, "optical_frequencies_at_gamma_cm-1": [112, 116, 144, 153, 154, 161, 168, 171, 178, 182, 182, 187, 200, 209, 215, 216, 227, 228, 237, 250, 255, 256, 272, 279, 283, 284, 284, 290, 306, 319, 326, 332, 356, 364, 376, 383, 388, 402, 420, 423, 424, 438, 443, 450, 474, 527, 537, 546, 547, 552, 567, 574, 583, 588, 673, 690, 729], "frequencies_at_zone_boundary_cm-1": {"q = (0, 0, 1/2)": [73, 73, 82, 82, 134, 134, 146, 146, 162, 162, 178, 178, 190, 190, 198, 198, 211, 211, 226, 226, 232, 232, 242, 242, 268, 268, 280, 280, 299, 299, 310, 310, 314, 314, 358, 358, 363, 363, 392, 392, 423, 423, 433, 433, 440, 440, 460, 460, 531, 531, 549, 549, 557, 557, 584, 584, 685, 685, 711, 711], "q = (1/2, 0, 1/2)": [97, 97, 107, 107, 130, 130, 139, 139, 148, 148, 154, 154, 191, 191, 206, 206, 221, 221, 223, 223, 224, 224, 245, 245, 257, 257, 280, 280, 292, 292, 295, 295, 341, 341, 350, 350, 371, 371, 387, 387, 403, 403, 411, 411, 473, 473, 482, 482, 500, 500, 535, 535, 566, 566, 595, 595, 677, 677, 707, 707], "q = (1/2, 1/2, 1/2)": [101, 101, 105, 105, 136, 136, 149, 149, 151, 151, 158, 158, 164, 164, 197, 197, 212, 212, 216, 216, 223, 223, 229, 229, 242, 242, 278, 278, 314, 314, 315, 315, 330, 330, 369, 369, 376, 376, 382, 382, 410, 410, 415, 415, 470, 470, 481, 481, 532, 532, 549, 549, 569, 569, 582, 582, 656, 656, 700, 700], "q = (0, 1/2, 0)": [104, 104, 106, 106, 135, 135, 142, 142, 148, 148, 179, 179, 185, 185, 197, 197, 203, 203, 208, 208, 235, 235, 245, 245, 261, 261, 282, 282, 302, 302, 309, 309, 321, 321, 365, 365, 371, 371, 395, 395, 410, 410, 424, 424, 451, 451, 476, 476, 498, 498, 542, 542, 565, 565, 594, 594, 682, 682, 708, 708], "q = (0, 1/2, 1/2)": [106, 106, 110, 110, 126, 126, 134, 134, 150, 150, 165, 165, 194, 194, 212, 212, 219, 219, 225, 225, 238, 238, 246, 246, 258, 258, 275, 275, 295, 295, 305, 305, 332, 332, 349, 349, 379, 379, 394, 394, 413, 413, 418, 418, 464, 464, 465, 465, 496, 496, 502, 502, 576, 576, 606, 606, 699, 699, 701, 701], "q = (1/2, 0, 0)": [109, 110, 115, 115, 122, 128, 130, 140, 142, 143, 154, 158, 199, 200, 204, 208, 209, 213, 217, 227, 233, 239, 242, 254, 255, 258, 267, 281, 282, 299, 309, 312, 329, 330, 358, 360, 362, 373, 374, 382, 402, 408, 414, 422, 470, 473, 476, 490, 492, 495, 499, 514, 562, 580, 596, 613, 685, 700, 701, 703], "q = (1/2, 1/2, 0)": [114, 114, 121, 121, 132, 132, 138, 138, 145, 145, 153, 153, 173, 173, 177, 177, 207, 207, 215, 215, 223, 223, 240, 240, 275, 275, 282, 282, 304, 304, 327, 327, 334, 334, 351, 351, 370, 370, 381, 381, 407, 407, 416, 416, 473, 473, 481, 481, 505, 505, 554, 554, 565, 565, 584, 584, 678, 678, 695, 695]}, "dispersion_cm-1": {"(ζ, 0, 0)": {"ζ = 0": [0, 0, 0, 112, 123, 144, 153, 154, 161, 171, 173, 178, 182, 182, 187, 209, 210, 215, 216, 227, 228, 237, 255, 256, 272, 278, 283, 283, 284, 290, 294, 307, 319, 326, 332, 356, 364, 383, 385, 390, 420, 423, 424, 438, 443, 450, 474, 481, 527, 537, 546, 552, 555, 567, 575, 583, 673, 690, 708, 729], "ζ = 1/4*": [68, 73, 106, 121, 122, 135, 139, 144, 150, 157, 166, 167, 174, 193, 197, 199, 207, 209, 222, 228, 238, 243, 244, 261, 262, 263, 284, 285, 286, 292, 295, 307, 324, 335, 342, 358, 363, 374, 380, 395, 408, 410, 417, 420, 461, 463, 478, 488, 510, 514, 518, 538, 562, 573, 584, 602, 680, 693, 702, 719], "ζ = 1/2": [109, 110, 115, 115, 122, 128, 130, 140, 142, 143, 154, 158, 199, 200, 204, 208, 209, 213, 217, 227, 233, 239, 242, 254, 255, 258, 267, 281, 282, 299, 309, 312, 329, 330, 358, 360, 362, 373, 374, 382, 402, 408, 414, 422, 470, 473, 476, 490, 492, 495, 499, 514, 562, 580, 596, 613, 685, 700, 701, 703]}, "(0, ζ, 0)": {"ζ = 0": [0, 0, 0, 112, 116, 146, 153, 154, 161, 168, 173, 178, 182, 182, 187, 200, 211, 216, 216, 228, 228, 237, 250, 255, 256, 279, 282, 283, 284, 284, 290, 306, 319, 326, 356, 364, 376, 383, 388, 402, 417, 420, 424, 428, 438, 443, 450, 494, 527, 537, 546, 547, 561, 570, 574, 588, 673, 690, 701, 729], "ζ = 1/4*": [57, 59, 103, 125, 126, 134, 141, 145, 151, 160, 163, 175, 184, 185, 192, 198, 206, 210, 216, 218, 225, 240, 247, 254, 261, 270, 282, 289, 292, 295, 301, 309, 314, 326, 358, 362, 376, 379, 390, 398, 410, 421, 422, 427, 445, 445, 461, 490, 514, 515, 536, 547, 563, 572, 584, 593, 677, 692, 694, 723], "ζ = 1/2": [104, 104, 106, 106, 135, 135, 142, 142, 148, 148, 179, 179, 185, 185, 197, 197, 203, 203, 208, 208, 235, 235, 245, 245, 261, 261, 282, 282, 302, 302, 309, 309, 321, 321, 365, 365, 371, 371, 395, 395, 410, 410, 424, 424, 451, 451, 476, 476, 498, 498, 542, 542, 565, 565, 594, 594, 682, 682, 708, 708]}, "(0, 0, ζ)": {"ζ = 0": [0, 0, 0, 112, 123, 144, 154, 154, 161, 171, 178, 182, 182, 187, 191, 201, 209, 215, 216, 227, 228, 245, 255, 256, 272, 277, 282, 283, 284, 290, 304, 307, 319, 326, 332, 356, 364, 381, 383, 400, 420, 423, 423, 438, 443, 450, 457, 474, 527, 537, 546, 550, 552, 567, 583, 587, 673, 690, 705, 729], "ζ = 1/4*": [39, 42, 78, 103, 110, 137, 148, 157, 165, 170, 177, 179, 188, 191, 197, 203, 203, 207, 218, 223, 233, 240, 246, 258, 264, 279, 279, 286, 286, 292, 307, 311, 316, 318, 346, 357, 360, 376, 386, 398, 418, 424, 431, 435, 439, 447, 456, 469, 528, 535, 546, 553, 554, 560, 583, 586, 678, 695, 698, 725], "ζ = 1/2": [73, 73, 82, 82, 134, 134, 146, 146, 162, 162, 178, 178, 190, 190, 198, 198, 211, 211, 226, 226, 232, 232, 242, 242, 268, 268, 280, 280, 299, 299, 310, 310, 314, 314, 358, 358, 363, 363, 392, 392, 423, 423, 433, 433, 440, 440, 460, 460, 531, 531, 549, 549, 557, 557, 584, 584, 685, 685, 711, 711]}}, "density_of_states": {"bin_width_cm-1": 40, "percent_of_modes": [0, 1, 5, 11, 9, 11, 8, 9, 5, 8, 7, 6, 4, 4, 5, 1, 1, 5, 0]}, "mean_frequency_cm-1": 334, "mean_frequency_by_element_cm-1": {"Ca": 212, "Sn": 214, "Mo": 246, "O": 409}, "debye_temperature_of_the_mean_frequency_K": 641, "widest_gap_cm-1": 43, "branch_groups": [{"branches": 56, "range_cm-1": [0, 613], "kinetic_energy_percent": {"O": 57, "Ca": 21, "Mo": 11, "Sn": 11}}, {"branches": 4, "range_cm-1": [656, 729], "kinetic_energy_percent": {"O": 96}}], "zero_point_energy_meV_per_atom": 62.1, "vibrational_free_energy_meV_per_atom": {"50 K": 62, "100 K": 61, "200 K": 52, "298 K": 36, "600 K": -51, "1000 K": -223}, "vibrational_entropy_J_per_K_mol_atoms": {"50 K": 0.8, "100 K": 4.1, "200 K": 12.4, "298 K": 19.5, "600 K": 34.8, "1000 K": 47.0}, "isochoric_heat_capacity_J_per_K_mol_atoms": {"50 K": 2.3, "100 K": 7.9, "200 K": 15.9, "298 K": 19.7, "600 K": 23.4, "1000 K": 24.4}, "isochoric_specific_heat_at_298_K_J_per_g_K": 0.505, "mean_on_site_force_constant_N_per_m": {"Ca": 123, "Sn": 411, "Mo": 427, "O": 183}, "rms_displacement_along_one_axis_at_298_K_Å": {"Ca": 0.082, "Sn": 0.055, "Mo": 0.055, "O": 0.082}, "rms_displacement_along_one_axis_at_0_K_Å": {"Ca": 0.048, "Sn": 0.029, "Mo": 0.03, "O": 0.057}, "rms_displacement_by_axis_at_298_K_Å": {"Ca": {"a": 0.081, "b": 0.077, "c": 0.086}, "Sn": {"a": 0.056, "b": 0.055, "c": 0.056}, "Mo": {"a": 0.056, "b": 0.053, "c": 0.055}, "O": {"a": 0.08, "b": 0.081, "c": 0.084}}}, "ground_state": {"method": "r²SCAN", "program": "dft", "energy_above_hull_meV_per_atom": 87, "magnetic_order": "ferromagnetic"}, "notes_on_the_results": {"notes": ["The optical frequencies at Γ are without the shift of the longitudinal modes, which takes none above the highest.", "The zone's boundary is listed only where a wave doubles the cell. The softest mode there has 33% of its kinetic energy on Sn, 25% on Mo, 23% on O and 19% on Ca.", "The forces are those of its calculated ferromagnetic order at 0 K.", "The remaining notes are on the crystal's structure and ground state.", "Without a U, the gap in r²SCAN of a compound with moments on an open d shell can be several times too narrow."]}, "run_times": {"this_property": ["r²SCAN single point, 145 runs (spin-polarised): from 49 s (20 atoms, 256 k-points) to 4.4 min (40 atoms, 128 k-points) on 16 vCPUs (AMD EPYC), summing to 5.9 h.", "PBEsol+U single point, 4 runs (20 atoms, spin-polarised): from 10 s (24 k-points, light settings) to 16 s (36 k-points) on 4 vCPUs (AMD EPYC), summing to 52 s.", "PBEsol+U single point (20 atoms, 160 k-points, spin-polarised): 22 s on 16 vCPUs (AMD EPYC).", "PBEsol+U search for the lowest filling of the orbitals, 2 runs (20 atoms, 12 k-points, spin-polarised, light settings): 11 s to 1.8 min each on 4 vCPUs (AMD EPYC).", "PBEsol+U relaxation (20 atoms, 36 k-points, spin-polarised, 6 steps): 13 s on 16 vCPUs (AMD EPYC).", "PBEsol+U single point with band energies, 5 runs (20 atoms, 160 k-points, spin-polarised): from 19 s (bands at 9 k-points) to 29 s (bands at 30 k-points) on 16 vCPUs (AMD EPYC), summing to 1.9 min.", "PBEsol+U DFPT permittivity and Born charges with their ground state (20 atoms, 72 k-points, further k-points of its own for the field's response, spin-polarised): 84 s on 16 vCPUs (AMD EPYC).", "phonopy, phonon spectrum and thermal properties from given force constants (20 atoms): 6 s on 4 vCPUs (AMD EPYC).", "phonopy, phonon density of states from given force constants (20 atoms): 3 s on 4 vCPUs (AMD EPYC).", "phonopy, phonon dispersion from given force constants (20 atoms): 2 s on 4 vCPUs (AMD EPYC).", "Together these used 96 vCPU-hours."]}}